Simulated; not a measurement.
{"formula": "Ca2Mg3Pt2Sn", "space_group": "Cm", "property": "electric field gradients and quadrupole couplings", "method": {"name": "r²SCAN", "program": "dft", "known_error": "These runs use's own PAW data, which differ from the ground state's."}, "notes": ["The gradients are for atoms at rest. Vzz is the tensor's principal value of largest size. A coupling is the size of eQVzz/h, for the isotope's tabulated quadrupole moment Q (Stone, IAEA, INDC(NDS)-0833, 2021). A site's number counts its element's sites in the structure's order.", "Spin–orbit coupling is left out, which can move the gradients at and beside Pt and Sn. In our tests it moved some heavy elements' by next to nothing, and Bi's in Bi₂Se₃ by over half."], "caution": "Some of these results are doubtful; see the notes after them.", "values": {"sites": {"Ca1": {"Vzz_1e21_V_per_m2": -3.27, "asymmetry": 0.92, "isotope": "43Ca", "quadrupole_coupling_size_MHz": 3.22, "highest_NQR_line_MHz": 0.628}, "Ca2": {"Vzz_1e21_V_per_m2": 3.39, "asymmetry": 0.82, "isotope": "43Ca", "quadrupole_coupling_size_MHz": 3.34, "highest_NQR_line_MHz": 0.665}, "Mg1": {"Vzz_1e21_V_per_m2": 1.67, "asymmetry": 0.27, "isotope": "25Mg", "quadrupole_coupling_size_MHz": 8.05, "highest_NQR_line_MHz": 2.38}, "Mg2": {"Vzz_1e21_V_per_m2": 1.24, "asymmetry": 0.75, "isotope": "25Mg", "quadrupole_coupling_size_MHz": 5.96, "highest_NQR_line_MHz": 1.64}, "Mg3": {"Vzz_1e21_V_per_m2": 1.81, "asymmetry": 0.65, "isotope": "25Mg", "quadrupole_coupling_size_MHz": 8.7, "highest_NQR_line_MHz": 2.44}, "Pt1": {"Vzz_1e21_V_per_m2": -14.8, "asymmetry": 0.79, "Vzz_axis": "at 39° to its shortest bond (to Mg)"}, "Pt2": {"Vzz_1e21_V_per_m2": 21.4, "asymmetry": 0.05, "Vzz_axis": "at 67° to its shortest bond (to Mg)"}, "Sn": {"Vzz_1e21_V_per_m2": -2.95, "asymmetry": 0.5}}}, "structure": {"cell": {"a": 10.384, "b": 4.328, "c": 8.018, "beta": 90.78}, "sites": [["Ca", "2a", 0, 0, 0], ["Ca", "2a", 0.1193, 0, 0.5056], ["Mg", "2a", 0.3941, 0, 0.3115], ["Mg", "2a", 0.7162, 0, 0.8102], ["Mg", "2a", 0.7184, 0, 0.1948], ["Pt", "2a", 0.2845, 0, 0.0003], ["Pt", "2a", 0.8332, 0, 0.505], ["Sn", "2a", 0.414, 0, 0.699]], "relaxed_in": "r²SCAN", "starting_structure": "a calculated one from the Open Quantum Materials Database"}, "ground_state": {"method": "r²SCAN", "program": "dft", "energy_above_hull_meV_per_atom": 53, "magnetic_order": "none"}, "notes_on_the_results": {"notes": ["By Löwdin's projections in the DFT code, Pt1's d orbitals hold 9.36 electrons, and dxy + dx²−y² − (dxz + dyz)/2 − dz² is +0.06, with z along the axis of Vzz; Pt2's d orbitals hold 9.32 electrons, and dxy + dx²−y² − (dxz + dyz)/2 − dz² is −0.05, with z along the axis of Vzz. These counts move charge from anions to cations, so they compare only between sites with like neighbours, and to about 0.03 electron. A positive imbalance makes Vzz more positive, but uneven p orbitals, which aren't counted, often outweigh it.", "The gradient at Pt1 and Pt2 is what is left of large parts that cancel.", "At Ca1, Ca2, Mg1, Mg2, Mg3 and Sn, a coarser mesh of k-points may change the gradient by up to a quarter, or by 0.04 × 10²¹ V/m² where it is small.", "We haven't compared a gradient at Pt1 and Pt2 with measurement, so the known error doesn't cover it.", "Where the asymmetry is near 1, Vzz's sign and axis say little."]}, "run_times": {"this_property": ["r²SCAN single point with electric field gradients (8 atoms, 2,240 k-points): 89 s on 16 vCPUs (Intel Xeon).", "r²SCAN single point with electric field gradients on a coarser k-mesh as a check (8 atoms, 1,024 k-points): 3.5 min on 4 vCPUs (Intel Xeon).", "r²SCAN single point (8 atoms, 540 k-points): 18 s on 16 vCPUs (AMD EPYC).", "Together these used 43 vCPU-minutes."]}}